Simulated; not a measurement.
{"formula": "La3Si2", "space_group": "P4/mbm", "property": "surface energy and work function", "of": {"face": "(0 0 1)", "termination": "half a plane of La, with LaSi2 at 2.23 Å beneath it as cut"}, "method": {"name": "r²SCAN on a slab", "program": "dft", "known_error": "In our r²SCAN tests on four faces of Fe and Ni, work functions were 0.25 to 1.0 eV too low, and Fe's mean surface energy matched measurement; other magnets' are untested."}, "notes": ["The slab was started in the crystal's magnetic order, and no other was tried at the face.", "The surface stress is rough: in our test on one face of a metal, it went from 0.8 to 1.9 N/m with the mesh and the thickness.", "The cut leaves half of one plane on each side, and a face that ends in a whole plane can have very different values.", "The cut breaks 19.0 La–Si (3.23 to 3.30 Å) and 15.8 La–La (3.69 to 3.97 Å) bonds per nm², for the two new faces together.", "The slab is bare and stoichiometric. A learned potential (PET-OMat) chose its cut and starting positions, from which r²SCAN relaxed it, with its middle held. A reconstruction may have been missed, and no other thickness was tried."], "caution": "The crystal's structure or ground state is in some doubt; see the notes after the results.", "structure": {"cell": {"a": 7.954, "c": 4.471}, "sites": [["La", "2a", 0, 0, 0], ["La", "4h", 0.1763, 0.6763, 0.5], ["Si", "4g", 0.3915, 0.8915, 0]], "relaxed_in": "r²SCAN", "starting_structure": "a calculated one from the Materials Project", "slab": {"atoms": 30, "thickness_A": 13.4, "surface_cell": {"a": 7.95, "b": 7.95, "gamma": 90.0}}}, "values": {"surface_energy_J_per_m2": 1.07, "work_function_eV": 2.37, "tensile_surface_stress_averaged_over_directions_N_per_m": 1.3, "outer_atoms_move_out_from_slab_middle_A": {"La": -0.28}}, "ground_state": {"method": "r²SCAN", "program": "dft", "energy_above_hull_meV_per_atom": 12, "magnetic_order": "ferromagnetic", "kind_of_order_is_decided_in_this_method": false}, "notes_on_the_results": {"notes": ["Another cut of this face gives 1.01 J/m², as the mean of its two sides.", "The remaining notes are on the crystal's structure and ground state.", "The magnetic order is undecided, since the lowest states are too close to rank with confidence. DFT often gives a metal weak moments that the real one lacks, so this one's may not be real."]}, "run_times": {"this_property": ["The learned potential PET-OMat, first guess at the structure, which DFT may not use (10 atoms): 9 s on 4 vCPUs (AMD EPYC).", "The learned potential PET-OMat, screening and relaxations of candidate slabs, 3 runs (at most 96 atoms): from 30 s (1 face) to 3.2 min (11 faces) on 16 vCPUs, summing to 4.5 min.", "r²SCAN relaxation in a fixed cell, 5 runs (spin-polarised, cell with vacuum): from 89 s (20 atoms, 36 k-points, 5 steps) to 3.1 min (30 atoms, 25 k-points, 6 steps) on 16 vCPUs (AMD EPYC), summing to 10 min.", "r²SCAN single point, 8 runs (spin-polarised): from 36 s (10 atoms, 819 k-points) to 2.4 min (30 atoms, 49 k-points, cell with vacuum) on 16 vCPUs, summing to 11 min.", "Together these used 7.0 vCPU-hours.", "These runs were for 5 cuts of its faces together."]}}